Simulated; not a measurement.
{"formula": "InSb2O4Br", "space_group": "P4/mmm", "property": "band gap", "method": {"name": "HSE06, without phonons or spin–orbit coupling, but for the values that name the coupling", "program": "dft", "known_error": "In our tests on 31 oxides and halides of Zn, Cd, Ga, In, Ge, Sn or Sb, HSE06's gap was nearly always narrower than the measured one, by 0.55 eV on average."}, "notes": ["The change that spin–orbit coupling makes to the gap is from HSE06 made self-consistent with it."], "values": {"band_gap_eV": 1.85, "gap_type": "indirect", "valence_top_at": "R", "conduction_bottom_at": "Γ", "least_direct_gap_eV": 2.58, "least_direct_gap_at": "Γ", "band_gap_with_spin_orbit_eV": 1.81, "least_direct_gap_with_spin_orbit_eV": 2.53}, "structure": {"cell": {"a": 3.737, "c": 9.077}, "sites": [["In", "1a", 0, 0, 0], ["Sb", "2h", 0.5, 0.5, 0.2646], ["O", "4i", 0, 0.5, 0.1473], ["Br", "1b", 0, 0, 0.5]], "relaxed_in": "r²SCAN", "starting_structure": "a calculated one, made by putting other elements into a structure from the Materials Project or the Crystallography Open Database and relaxing it with the learned potential PET-OMat"}, "ground_state": {"method": "r²SCAN", "program": "dft", "energy_above_hull_meV_per_atom": 20, "band_gap_eV": 1.37, "band_gap_with_spin_orbit_eV": 1.33, "magnetic_order": "none"}, "run_times": {"this_property": ["HSE06 single point with band energies (8 atoms, 147 k-points, bands at 3 k-points): 10 s on 16 vCPUs (Intel Xeon).", "HSE06 single point (8 atoms, 36 k-points): 4 s on 16 vCPUs (Intel Xeon).", "HSE06+SOC single point (8 atoms, 36 k-points): 19 s on 16 vCPUs (Intel Xeon).", "Together these used 8.8 vCPU-minutes."]}}